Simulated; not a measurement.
{"material": "amorphous ScYO₃ on GaN", "family": "amorphous insulators on GaN and silicon carbide", "design": {"channel": "GaN", "host": "Y", "guest": "Sc", "share": 0.5, "nitrogen": 0}, "what": "one periodic stack of amorphous ScYO₃ and GaN(0001), with two interfaces", "formula": "Ga120Sc21Y21H18N120O72", "method": "Quenched from the melt with the learned potential PET-MAD, and partly relaxed in r²SCAN with the channel's inner planes held. The barriers use this stack's line-up, HSE06 edges for the channel, and dielectric-dependent PBE0 edges for the vibrating glass. The channel is two mirrored halves, whose backs are capped with hydrogen and face each other across a gap.", "check_against_measurements": {"summary": "Barriers for holes were compared with 18 photoemission values from three groups, mostly of simple oxides on GaN. A change of insulator within one group's values was 0.63 eV off, against 1.03 eV for predicting no change, but among the metal oxides alone it was hardly better than predicting no change. Barriers for electrons failed the same check (1.6 eV off, no better than no change), and oxynitrides, the interface's own dipole and the other properties are unchecked.", "properties": {"barrier for holes": {"bar": "missed, with an error in a change of 0.63 eV, where 0.5 was allowed and predicting no change gives 1.03", "least_change_taken_as_resolved": "0.65 eV"}}, "failed": {"barrier for electrons": "an error in a change of 1.63 eV, against a bar of 0.50 and 1.60 for predicting no change"}}, "known_limit": "Against 12 measured cases on GaN and SiC, ten of this method's conduction edges were within about 0.8 eV, as often high as low. MgO's was about 3 eV too low, and that of an oxide of Al and Ti 1.5 eV too high. So a change in the barrier for electrons between insulators was no better than predicting none.", "caveats": ["By our own rule, a cell is partly crystallised if its cations' strongest Bragg peak is over half a perfect crystal's. Glassy ones have 0.15 to 0.4 of it, and some lie between.", "The hybrid's gaps of these glasses can miss those of real films by about 2 eV either way. Silica's is 9.9 eV against a measured 8.9 (Afanas'ev and Stesmans, 2000), and MgO's barriers on GaN are 2.3 eV for holes and 0.1 for electrons, against a measured 1.2 and 2.8 (Supardan and colleagues, 2019)."], "quench_ps": 13.8, "partly_crystallised": false, "strongest_bragg_peak_of_the_cations": 0.376, "barriers_ev": {"electrons": 1.4, "holes": 1.325}, "r2scan_gap_at_one_k_point_ev": 2.152, "largest_force_left_ev_angstrom": 0.103, "structure_from_learned_potential": {"lattice_angstrom": [[9.567, 5.524, 0.0], [-9.567, 5.524, 0.0], [0.0, 0.0, 45.018]], "sites_fractional": [["Ga", 0.996, 0.4934, 0.6222], ["Ga", 0.1688, 0.8277, 0.623], ["Ga", 0.0024, 0.0008, 0.6233], ["Ga", 0.1717, 0.3372, 0.6212], ["Ga", 0.3359, 0.6676, 0.6219], ["Ga", 0.3304, 0.1645, 0.6246], ["Ga", 0.5026, 0.5031, 0.6258], ["Ga", 0.667, 0.8323, 0.6152], ["Ga", 0.5017, 0.0042, 0.6241], ["Ga", 0.6639, 0.3339, 0.6244], ["Ga", 0.839, 0.6661, 0.6252], ["Ga", 0.8386, 0.1668, 0.6228], ["N", 0.1655, 0.6612, 0.6087], ["N", 0.3329, 0.9983, 0.6091], ["N", 0.1675, 0.1668, 0.6086], ["N", 0.3402, 0.5043, 0.6083], ["N", 0.5024, 0.8379, 0.6084], ["N", 0.4975, 0.334, 0.6104], ["N", 0.6715, 0.6667, 0.6094], ["N", 0.8351, 0.9989, 0.6085], ["N", 0.6698, 0.1681, 0.6098], ["N", 0.8299, 0.4983, 0.6088], ["N", 0.0033, 0.8333, 0.6098], ["N", 0.0021, 0.3313, 0.6076], ["Ga", 0.166, 0.6657, 0.5654], ["Ga", 0.333, 0.9999, 0.5659], ["Ga", 0.1675, 0.1667, 0.5656], ["Ga", 0.3347, 0.5005, 0.5654], ["Ga", 0.4987, 0.8344, 0.5646], ["Ga", 0.4994, 0.3331, 0.5665], ["Ga", 0.6672, 0.6641, 0.5652], ["Ga", 0.8357, 0.002, 0.5646], ["Ga", 0.6671, 0.1673, 0.5662], ["Ga", 0.8324, 0.4995, 0.5658], ["Ga", 0.0004, 0.8331, 0.5661], ["Ga", 0.0006, 0.3335, 0.565], ["N", 0.0, 0.5, 0.5513], ["N", 0.1667, 0.8333, 0.5513], ["N", 0.0, 0.0, 0.5513], ["N", 0.1667, 0.3333, 0.5513], ["N", 0.3333, 0.6667, 0.5513], ["N", 0.3333, 0.1667, 0.5513], ["N", 0.5, 0.5, 0.5513], ["N", 0.6667, 0.8333, 0.5513], ["N", 0.5, 0.0, 0.5513], ["N", 0.6667, 0.3333, 0.5513], ["N", 0.8333, 0.6667, 0.5513], ["N", 0.8333, 0.1667, 0.5513], ["Ga", 0.0, 0.5, 0.5079], ["Ga", 0.1667, 0.8333, 0.5079], ["Ga", 0.0, 0.0, 0.5079], ["Ga", 0.1667, 0.3333, 0.5079], ["Ga", 0.3333, 0.6667, 0.5079], ["Ga", 0.3333, 0.1667, 0.5079], ["Ga", 0.5, 0.5, 0.5079], ["Ga", 0.6667, 0.8333, 0.5079], ["Ga", 0.5, 0.0, 0.5079], ["Ga", 0.6667, 0.3333, 0.5079], ["Ga", 0.8333, 0.6667, 0.5079], ["Ga", 0.8333, 0.1667, 0.5079], ["N", 0.1667, 0.6667, 0.4936], ["N", 0.3333, 1.0, 0.4936], ["N", 0.1667, 0.1667, 0.4936], ["N", 0.3333, 0.5, 0.4936], ["N", 0.5, 0.8333, 0.4936], ["N", 0.5, 0.3333, 0.4936], ["N", 0.6667, 0.6667, 0.4936], ["N", 0.8333, 1.0, 0.4936], ["N", 0.6667, 0.1667, 0.4936], ["N", 0.8333, 0.5, 0.4936], ["N", 0.0, 0.8333, 0.4936], ["N", 1.0, 0.3333, 0.4936], ["Ga", 0.1667, 0.6667, 0.4502], ["Ga", 0.3333, 1.0, 0.4502], ["Ga", 0.1667, 0.1667, 0.4502], ["Ga", 0.3333, 0.5, 0.4502], ["Ga", 0.5, 0.8333, 0.4502], ["Ga", 0.5, 0.3333, 0.4502], ["Ga", 0.6667, 0.6667, 0.4502], ["Ga", 0.8333, 1.0, 0.4502], ["Ga", 0.6667, 0.1667, 0.4502], ["Ga", 0.8333, 0.5, 0.4502], ["Ga", 0.0, 0.8333, 0.4502], ["Ga", 1.0, 0.3333, 0.4502], ["N", 0.0, 0.5, 0.436], ["N", 0.1667, 0.8333, 0.436], ["N", 0.0, 0.0, 0.436], ["N", 0.1667, 0.3333, 0.436], ["N", 0.3333, 0.6667, 0.436], ["N", 0.3333, 0.1667, 0.436], ["N", 0.5, 0.5, 0.436], ["N", 0.6667, 0.8333, 0.436], ["N", 0.5, 0.0, 0.436], ["N", 0.6667, 0.3333, 0.436], ["N", 0.8333, 0.6667, 0.436], ["N", 0.8333, 0.1667, 0.436], ["Ga", 0.0, 0.5, 0.3925], ["Ga", 0.1667, 0.8333, 0.3925], ["Ga", 0.0, 0.0, 0.3925], ["Ga", 0.1667, 0.3333, 0.3925], ["Ga", 0.3333, 0.6667, 0.3925], ["Ga", 0.3333, 0.1667, 0.3925], ["Ga", 0.5, 0.5, 0.3925], ["Ga", 0.6667, 0.8333, 0.3925], ["Ga", 0.5, 0.0, 0.3925], ["Ga", 0.6667, 0.3333, 0.3925], ["Ga", 0.8333, 0.6667, 0.3925], ["Ga", 0.8333, 0.1667, 0.3925], ["N", 0.1667, 0.6667, 0.3783], ["N", 0.3333, 1.0, 0.3783], ["N", 0.1667, 0.1667, 0.3783], ["N", 0.3333, 0.5, 0.3783], ["N", 0.5, 0.8333, 0.3783], ["N", 0.5, 0.3333, 0.3783], ["N", 0.6667, 0.6667, 0.3783], ["N", 0.8333, 1.0, 0.3783], ["N", 0.6667, 0.1667, 0.3783], ["N", 0.8333, 0.5, 0.3783], ["N", 0.0, 0.8333, 0.3783], ["N", 1.0, 0.3333, 0.3783], ["H", 0.3333, 1.0, 0.3556], ["H", 0.1667, 0.1667, 0.3556], ["H", 0.3333, 0.5, 0.3556], ["H", 0.5, 0.8333, 0.3556], ["H", 0.6667, 0.6667, 0.3556], ["H", 0.6667, 0.1667, 0.3556], ["H", 0.8333, 0.5, 0.3556], ["H", 0.0, 0.8333, 0.3556], ["H", 1.0, 0.3333, 0.3556], ["Ga", 0.0002, 0.5011, 0.9978], ["Ga", 0.1638, 0.8331, 0.0001], ["Ga", 0.998, 0.0008, 0.0014], ["Ga", 0.1644, 0.334, 0.0015], ["Ga", 0.3333, 0.6735, 0.9996], ["Ga", 0.3335, 0.17, 0.001], ["Ga", 0.4983, 0.5038, 0.9997], ["Ga", 0.666, 0.8353, 0.9988], ["Ga", 0.5023, 0.003, 1.0], ["Ga", 0.6673, 0.3365, 0.0002], ["Ga", 0.8308, 0.6662, 0.9998], ["Ga", 0.8342, 0.1699, 0.9997], ["N", 0.165, 0.6677, 0.0139], ["N", 0.3337, 0.0017, 0.0138], ["N", 0.1662, 0.1669, 0.0149], ["N", 0.332, 0.5043, 0.014], ["N", 0.5012, 0.8368, 0.0142], ["N", 0.5004, 0.3367, 0.0142], ["N", 0.6654, 0.6691, 0.0137], ["N", 0.8315, 0.0015, 0.0143], ["N", 0.6668, 0.1698, 0.0141], ["N", 0.8333, 0.5011, 0.0141], ["N", 0.9975, 0.8336, 0.0146], ["N", 0.9986, 0.3353, 0.0143], ["Ga", 0.1662, 0.6663, 0.0572], ["Ga", 0.3335, 0.9999, 0.0574], ["Ga", 0.1667, 0.1666, 0.0581], ["Ga", 0.3336, 0.5009, 0.0574], ["Ga", 0.5003, 0.8336, 0.0575], ["Ga", 0.5006, 0.3341, 0.0576], ["Ga", 0.6667, 0.6674, 0.0572], ["Ga", 0.8328, 0.0, 0.0575], ["Ga", 0.6669, 0.1671, 0.0575], ["Ga", 0.8339, 0.5004, 0.0573], ["Ga", 0.9996, 0.8331, 0.0577], ["Ga", 0.9993, 0.3339, 0.0575], ["N", 0.0, 0.5, 0.0719], ["N", 0.1667, 0.8333, 0.0719], ["N", 0.0, 0.0, 0.0719], ["N", 0.1667, 0.3333, 0.0719], ["N", 0.3333, 0.6667, 0.0719], ["N", 0.3333, 0.1667, 0.0719], ["N", 0.5, 0.5, 0.0719], ["N", 0.6667, 0.8333, 0.0719], ["N", 0.5, 0.0, 0.0719], ["N", 0.6667, 0.3333, 0.0719], ["N", 0.8333, 0.6667, 0.0719], ["N", 0.8333, 0.1667, 0.0719], ["Ga", 0.0, 0.5, 0.1154], ["Ga", 0.1667, 0.8333, 0.1154], ["Ga", 0.0, 0.0, 0.1154], ["Ga", 0.1667, 0.3333, 0.1154], ["Ga", 0.3333, 0.6667, 0.1154], ["Ga", 0.3333, 0.1667, 0.1154], ["Ga", 0.5, 0.5, 0.1154], ["Ga", 0.6667, 0.8333, 0.1154], ["Ga", 0.5, 0.0, 0.1154], ["Ga", 0.6667, 0.3333, 0.1154], ["Ga", 0.8333, 0.6667, 0.1154], ["Ga", 0.8333, 0.1667, 0.1154], ["N", 0.1667, 0.6667, 0.1296], ["N", 0.3333, 1.0, 0.1296], ["N", 0.1667, 0.1667, 0.1296], ["N", 0.3333, 0.5, 0.1296], ["N", 0.5, 0.8333, 0.1296], ["N", 0.5, 0.3333, 0.1296], ["N", 0.6667, 0.6667, 0.1296], ["N", 0.8333, 1.0, 0.1296], ["N", 0.6667, 0.1667, 0.1296], ["N", 0.8333, 0.5, 0.1296], ["N", 0.0, 0.8333, 0.1296], ["N", 1.0, 0.3333, 0.1296], ["Ga", 0.1667, 0.6667, 0.1731], ["Ga", 0.3333, 1.0, 0.1731], ["Ga", 0.1667, 0.1667, 0.1731], ["Ga", 0.3333, 0.5, 0.1731], ["Ga", 0.5, 0.8333, 0.1731], ["Ga", 0.5, 0.3333, 0.1731], ["Ga", 0.6667, 0.6667, 0.1731], ["Ga", 0.8333, 1.0, 0.1731], ["Ga", 0.6667, 0.1667, 0.1731], ["Ga", 0.8333, 0.5, 0.1731], ["Ga", 0.0, 0.8333, 0.1731], ["Ga", 1.0, 0.3333, 0.1731], ["N", 0.0, 0.5, 0.1873], ["N", 0.1667, 0.8333, 0.1873], ["N", 0.0, 0.0, 0.1873], ["N", 0.1667, 0.3333, 0.1873], ["N", 0.3333, 0.6667, 0.1873], ["N", 0.3333, 0.1667, 0.1873], ["N", 0.5, 0.5, 0.1873], ["N", 0.6667, 0.8333, 0.1873], ["N", 0.5, 0.0, 0.1873], ["N", 0.6667, 0.3333, 0.1873], ["N", 0.8333, 0.6667, 0.1873], ["N", 0.8333, 0.1667, 0.1873], ["Ga", 0.0, 0.5, 0.2308], ["Ga", 0.1667, 0.8333, 0.2308], ["Ga", 0.0, 0.0, 0.2308], ["Ga", 0.1667, 0.3333, 0.2308], ["Ga", 0.3333, 0.6667, 0.2308], ["Ga", 0.3333, 0.1667, 0.2308], ["Ga", 0.5, 0.5, 0.2308], ["Ga", 0.6667, 0.8333, 0.2308], ["Ga", 0.5, 0.0, 0.2308], ["Ga", 0.6667, 0.3333, 0.2308], ["Ga", 0.8333, 0.6667, 0.2308], ["Ga", 0.8333, 0.1667, 0.2308], ["N", 0.1667, 0.6667, 0.245], ["N", 0.3333, 1.0, 0.245], ["N", 0.1667, 0.1667, 0.245], ["N", 0.3333, 0.5, 0.245], ["N", 0.5, 0.8333, 0.245], ["N", 0.5, 0.3333, 0.245], ["N", 0.6667, 0.6667, 0.245], ["N", 0.8333, 1.0, 0.245], ["N", 0.6667, 0.1667, 0.245], ["N", 0.8333, 0.5, 0.245], ["N", 0.0, 0.8333, 0.245], ["N", 1.0, 0.3333, 0.245], ["H", 0.3333, 1.0, 0.2676], ["H", 0.1667, 0.1667, 0.2676], ["H", 0.3333, 0.5, 0.2676], ["H", 0.5, 0.8333, 0.2676], ["H", 0.6667, 0.6667, 0.2676], ["H", 0.6667, 0.1667, 0.2676], ["H", 0.8333, 0.5, 0.2676], ["H", 0.0, 0.8333, 0.2676], ["H", 1.0, 0.3333, 0.2676], ["O", 0.9794, 0.7975, 0.722], ["O", 0.3238, 0.9771, 0.7165], ["O", 0.6439, 0.1597, 0.7155], ["O", 0.8587, 0.1656, 0.6634], ["O", 0.1577, 0.8471, 0.9595], ["O", 0.3013, 0.2087, 0.7887], ["Y", 0.3336, 0.5242, 0.6904], ["Sc", 0.1585, 0.1723, 0.9365], ["O", 0.8994, 0.3995, 0.7189], ["Y", 0.1334, 0.953, 0.6889], ["O", 0.8942, 0.1224, 0.7288], ["O", 0.9772, 0.6764, 0.9086], ["Sc", 0.9889, 0.8273, 0.9365], ["O", 0.9488, 0.0107, 0.7819], ["O", 0.8548, 0.863, 0.9069], ["O", 0.1822, 0.3749, 0.7244], ["O", 0.5183, 0.1784, 0.9048], ["Sc", 0.85, 0.5099, 0.9349], ["O", 0.807, 0.697, 0.7883], ["Y", 0.7275, 0.074, 0.8188], ["Y", 0.1955, 0.8591, 0.8202], ["O", 0.4546, 0.2617, 0.7324], ["O", 0.4876, 0.5679, 0.7264], ["Sc", 0.5015, 0.3548, 0.936], ["Y", 0.1579, 0.6739, 0.8934], ["Sc", 0.9381, 0.9558, 0.7409], ["O", 0.3461, 0.6934, 0.9585], ["Y", 0.6981, 0.6409, 0.6994], ["O", 0.3637, 0.6948, 0.6621], ["O", 0.8205, 0.1599, 0.9588], ["Sc", 0.2999, 0.0875, 0.7524], ["O", 0.5083, 0.0106, 0.9582], ["O", 0.3362, 0.1808, 0.959], ["O", 0.3282, 0.5288, 0.8425], ["O", 0.9914, 0.4986, 0.9576], ["O", 0.1356, 0.0904, 0.7255], ["O", 0.4017, 0.0305, 0.7826], ["O", 0.5055, 0.8549, 0.7351], ["O", 0.9407, 0.3239, 0.8331], ["Y", 0.9941, 0.6115, 0.6956], ["Y", 0.967, 0.292, 0.8821], ["Sc", 0.8448, 0.8634, 0.814], ["O", 0.9543, 0.5031, 0.7816], ["O", 0.4822, 0.6742, 0.9061], ["O", 0.9963, 0.1472, 0.9087], ["Y", 0.3291, 0.0036, 0.9337], ["O", 0.1522, 0.0042, 0.9111], ["Sc", 0.6789, 0.1784, 0.9339], ["O", 0.2077, 0.6754, 0.7163], ["O", 0.1534, 0.3616, 0.7863], ["O", 0.9928, 0.0028, 0.9598], ["O", 0.1915, 0.3569, 0.6614], ["O", 0.1262, 0.8324, 0.7727], ["Sc", 0.579, 0.7346, 0.755], ["Y", 0.4864, 0.7294, 0.8241], ["O", 0.4822, 0.3524, 0.8472], ["Y", 0.6288, 0.5301, 0.8162], ["Sc", 0.4573, 0.183, 0.8159], ["O", 0.3312, 0.3357, 0.9107], ["Sc", 0.3319, 0.3802, 0.867], ["O", 0.1314, 0.6743, 0.8469], ["Y", 0.1491, 0.5176, 0.8192], ["O", 0.6677, 0.0163, 0.909], ["O", 0.8786, 0.0361, 0.8403], ["O", 0.5207, 0.5392, 0.6659], ["O", 0.9595, 0.4613, 0.6618], ["Sc", 0.692, 0.0407, 0.741], ["O", 0.1638, 0.3239, 0.9609], ["Y", 0.3069, 0.8128, 0.756], ["O", 0.6445, 0.3102, 0.6656], ["Y", 0.9942, 0.3375, 0.7531], ["O", 0.6758, 0.7154, 0.8438], ["O", 0.6658, 0.848, 0.9576], ["O", 0.5508, 0.9235, 0.8447], ["Y", 0.3441, 0.395, 0.758], ["O", 0.7757, 0.5437, 0.7302], ["O", 0.0067, 0.013, 0.6639], ["Sc", 0.5066, 0.8371, 0.9322], ["O", 0.8531, 0.6674, 0.6658], ["O", 0.8098, 0.3388, 0.9022], ["O", 0.8365, 0.6633, 0.9589], ["O", 0.6525, 0.4828, 0.9058], ["O", 0.7648, 0.1972, 0.774], ["Y", 0.6699, 0.6815, 0.8933], ["O", 0.6268, 0.3529, 0.7925], ["Sc", 0.8277, 0.0068, 0.935], ["Y", 0.3044, 0.5058, 0.9346], ["O", 0.3523, 0.0315, 0.8461], ["O", 0.0406, 0.9235, 0.8314], ["O", 0.3171, 0.1403, 0.6653], ["O", 0.6401, 0.2035, 0.841], ["O", 0.7397, 0.8283, 0.7273], ["Sc", 0.4754, 0.1589, 0.6905], ["O", 0.4896, 0.5754, 0.7869], ["O", 0.1502, 0.2266, 0.8565], ["O", 0.6643, 0.3382, 0.958], ["O", 0.1698, 0.8005, 0.6646], ["O", 0.6593, 0.8806, 0.7903], ["Sc", 0.9334, 0.6717, 0.7621], ["O", 0.3047, 0.7159, 0.7976], ["O", 0.1524, 0.4748, 0.8962], ["O", 0.7782, 0.4942, 0.8437], ["O", 0.3615, 0.8665, 0.9021], ["Sc", 0.4958, 0.0207, 0.8728], ["Y", 0.0473, 0.1966, 0.6906], ["Sc", 0.3483, 0.8316, 0.6877], ["O", 0.4853, 0.4963, 0.9589], ["Sc", 0.7992, 0.285, 0.6831], ["O", 0.4862, 0.0043, 0.6649], ["Y", 0.6787, 0.3323, 0.7469], ["Sc", 0.8099, 0.3836, 0.8147], ["Y", 0.1034, 0.167, 0.8106], ["Y", 0.0209, 0.0063, 0.875], ["Sc", 0.6586, 0.3523, 0.875]]}, "structure_after_r2scan": {"lattice_angstrom": [[9.567, 5.524, 0.0], [-9.567, 5.524, 0.0], [0.0, 0.0, 45.018]], "sites_fractional": [["Ga", 0.9958, 0.4915, 0.6222], ["Ga", 0.1695, 0.8255, 0.6231], ["Ga", 0.0028, 0.9986, 0.6236], ["Ga", 0.1722, 0.3358, 0.6217], ["Ga", 0.3365, 0.6655, 0.6219], ["Ga", 0.3309, 0.1624, 0.625], ["Ga", 0.5029, 0.5014, 0.626], ["Ga", 0.6673, 0.8313, 0.6156], ["Ga", 0.502, 0.0024, 0.6243], ["Ga", 0.6644, 0.3322, 0.6247], ["Ga", 0.8395, 0.6644, 0.6255], ["Ga", 0.8397, 0.1651, 0.6228], ["N", 0.166, 0.6593, 0.6087], ["N", 0.3334, 0.9967, 0.6092], ["N", 0.1681, 0.1653, 0.6089], ["N", 0.3406, 0.5023, 0.6083], ["N", 0.5025, 0.8363, 0.6084], ["N", 0.4979, 0.332, 0.6106], ["N", 0.6719, 0.6656, 0.6097], ["N", 0.836, 0.9973, 0.6085], ["N", 0.6707, 0.1668, 0.6099], ["N", 0.83, 0.4968, 0.6089], ["N", 0.0041, 0.8316, 0.6098], ["N", 0.0031, 0.33, 0.6077], ["Ga", 0.166, 0.6656, 0.5655], ["Ga", 0.333, 0.9999, 0.5661], ["Ga", 0.1676, 0.1666, 0.5659], ["Ga", 0.3347, 0.5001, 0.5655], ["Ga", 0.4988, 0.8344, 0.5647], ["Ga", 0.4994, 0.3329, 0.5667], ["Ga", 0.6673, 0.6639, 0.5655], ["Ga", 0.8357, 0.0017, 0.5647], ["Ga", 0.6671, 0.1672, 0.5663], ["Ga", 0.8323, 0.4993, 0.5659], ["Ga", 0.0005, 0.8328, 0.5663], ["Ga", 0.0008, 0.3334, 0.5651], ["N", 0.0, 0.5, 0.5513], ["N", 0.1667, 0.8333, 0.5513], ["N", 0.0, 0.0, 0.5513], ["N", 0.1667, 0.3333, 0.5513], ["N", 0.3333, 0.6667, 0.5513], ["N", 0.3333, 0.1667, 0.5513], ["N", 0.5, 0.5, 0.5513], ["N", 0.6667, 0.8333, 0.5513], ["N", 0.5, 0.0, 0.5513], ["N", 0.6667, 0.3333, 0.5513], ["N", 0.8333, 0.6667, 0.5513], ["N", 0.8333, 0.1667, 0.5513], ["Ga", 0.0, 0.5, 0.5079], ["Ga", 0.1667, 0.8333, 0.5079], ["Ga", 0.0, 0.0, 0.5079], ["Ga", 0.1667, 0.3333, 0.5079], ["Ga", 0.3333, 0.6667, 0.5079], ["Ga", 0.3333, 0.1667, 0.5079], ["Ga", 0.5, 0.5, 0.5079], ["Ga", 0.6667, 0.8333, 0.5079], ["Ga", 0.5, 0.0, 0.5079], ["Ga", 0.6667, 0.3333, 0.5079], ["Ga", 0.8333, 0.6667, 0.5079], ["Ga", 0.8333, 0.1667, 0.5079], ["N", 0.1667, 0.6667, 0.4936], ["N", 0.3333, 1.0, 0.4936], ["N", 0.1667, 0.1667, 0.4936], ["N", 0.3333, 0.5, 0.4936], ["N", 0.5, 0.8333, 0.4936], ["N", 0.5, 0.3333, 0.4936], ["N", 0.6667, 0.6667, 0.4936], ["N", 0.8333, 1.0, 0.4936], ["N", 0.6667, 0.1667, 0.4936], ["N", 0.8333, 0.5, 0.4936], ["N", 0.0, 0.8333, 0.4936], ["N", 1.0, 0.3333, 0.4936], ["Ga", 0.1667, 0.6667, 0.4502], ["Ga", 0.3333, 1.0, 0.4502], ["Ga", 0.1667, 0.1667, 0.4502], ["Ga", 0.3333, 0.5, 0.4502], ["Ga", 0.5, 0.8333, 0.4502], ["Ga", 0.5, 0.3333, 0.4502], ["Ga", 0.6667, 0.6667, 0.4502], ["Ga", 0.8333, 1.0, 0.4502], ["Ga", 0.6667, 0.1667, 0.4502], ["Ga", 0.8333, 0.5, 0.4502], ["Ga", 0.0, 0.8333, 0.4502], ["Ga", 1.0, 0.3333, 0.4502], ["N", 0.0, 0.5, 0.436], ["N", 0.1667, 0.8333, 0.436], ["N", 0.0, 0.0, 0.436], ["N", 0.1667, 0.3333, 0.436], ["N", 0.3333, 0.6667, 0.436], ["N", 0.3333, 0.1667, 0.436], ["N", 0.5, 0.5, 0.436], ["N", 0.6667, 0.8333, 0.436], ["N", 0.5, 0.0, 0.436], ["N", 0.6667, 0.3333, 0.436], ["N", 0.8333, 0.6667, 0.436], ["N", 0.8333, 0.1667, 0.436], ["Ga", 0.0, 0.5, 0.3925], ["Ga", 0.1667, 0.8333, 0.3925], ["Ga", 0.0, 0.0, 0.3925], ["Ga", 0.1667, 0.3333, 0.3925], ["Ga", 0.3333, 0.6667, 0.3925], ["Ga", 0.3333, 0.1667, 0.3925], ["Ga", 0.5, 0.5, 0.3925], ["Ga", 0.6667, 0.8333, 0.3925], ["Ga", 0.5, 0.0, 0.3925], ["Ga", 0.6667, 0.3333, 0.3925], ["Ga", 0.8333, 0.6667, 0.3925], ["Ga", 0.8333, 0.1667, 0.3925], ["N", 0.1667, 0.6667, 0.3783], ["N", 0.3333, 1.0, 0.3783], ["N", 0.1667, 0.1667, 0.3783], ["N", 0.3333, 0.5, 0.3783], ["N", 0.5, 0.8333, 0.3783], ["N", 0.5, 0.3333, 0.3783], ["N", 0.6667, 0.6667, 0.3783], ["N", 0.8333, 1.0, 0.3783], ["N", 0.6667, 0.1667, 0.3783], ["N", 0.8333, 0.5, 0.3783], ["N", 0.0, 0.8333, 0.3783], ["N", 1.0, 0.3333, 0.3783], ["H", 0.3333, 1.0, 0.3556], ["H", 0.1667, 0.1667, 0.3556], ["H", 0.3333, 0.5, 0.3556], ["H", 0.5, 0.8333, 0.3556], ["H", 0.6667, 0.6667, 0.3556], ["H", 0.6667, 0.1667, 0.3556], ["H", 0.8333, 0.5, 0.3556], ["H", 0.0, 0.8333, 0.3556], ["H", 1.0, 0.3333, 0.3556], ["Ga", 0.9988, 0.5009, 0.9981], ["Ga", 0.1626, 0.8325, 0.0001], ["Ga", 0.9968, 0.0005, 0.0015], ["Ga", 0.1635, 0.3338, 0.0013], ["Ga", 0.332, 0.6722, 0.9998], ["Ga", 0.3322, 0.1691, 0.001], ["Ga", 0.4971, 0.503, 1.0], ["Ga", 0.6648, 0.835, 0.9993], ["Ga", 0.5006, 0.0021, 0.0001], ["Ga", 0.666, 0.336, 0.0005], ["Ga", 0.8296, 0.6656, 0.0002], ["Ga", 0.8332, 0.1695, 0.9998], ["N", 0.1642, 0.6674, 0.0139], ["N", 0.3324, 0.0011, 0.0138], ["N", 0.1652, 0.1668, 0.0148], ["N", 0.3309, 0.5037, 0.0142], ["N", 0.4997, 0.8362, 0.0144], ["N", 0.499, 0.336, 0.0142], ["N", 0.6643, 0.6687, 0.0139], ["N", 0.8308, 0.0015, 0.0145], ["N", 0.6658, 0.1693, 0.0141], ["N", 0.8322, 0.5007, 0.0143], ["N", 0.9966, 0.8333, 0.0145], ["N", 0.9978, 0.3351, 0.0143], ["Ga", 0.1661, 0.6663, 0.0572], ["Ga", 0.3333, 0.9999, 0.0574], ["Ga", 0.1665, 0.1667, 0.058], ["Ga", 0.3332, 0.5009, 0.0575], ["Ga", 0.5001, 0.8336, 0.0575], ["Ga", 0.5003, 0.334, 0.0576], ["Ga", 0.6666, 0.6672, 0.0573], ["Ga", 0.8326, 0.0002, 0.0576], ["Ga", 0.6667, 0.167, 0.0575], ["Ga", 0.8337, 0.5002, 0.0574], ["Ga", 0.9995, 0.833, 0.0577], ["Ga", 0.9994, 0.3339, 0.0574], ["N", 0.0, 0.5, 0.0719], ["N", 0.1667, 0.8333, 0.0719], ["N", 0.0, 0.0, 0.0719], ["N", 0.1667, 0.3333, 0.0719], ["N", 0.3333, 0.6667, 0.0719], ["N", 0.3333, 0.1667, 0.0719], ["N", 0.5, 0.5, 0.0719], ["N", 0.6667, 0.8333, 0.0719], ["N", 0.5, 0.0, 0.0719], ["N", 0.6667, 0.3333, 0.0719], ["N", 0.8333, 0.6667, 0.0719], ["N", 0.8333, 0.1667, 0.0719], ["Ga", 0.0, 0.5, 0.1154], ["Ga", 0.1667, 0.8333, 0.1154], ["Ga", 0.0, 0.0, 0.1154], ["Ga", 0.1667, 0.3333, 0.1154], ["Ga", 0.3333, 0.6667, 0.1154], ["Ga", 0.3333, 0.1667, 0.1154], ["Ga", 0.5, 0.5, 0.1154], ["Ga", 0.6667, 0.8333, 0.1154], ["Ga", 0.5, 0.0, 0.1154], ["Ga", 0.6667, 0.3333, 0.1154], ["Ga", 0.8333, 0.6667, 0.1154], ["Ga", 0.8333, 0.1667, 0.1154], ["N", 0.1667, 0.6667, 0.1296], ["N", 0.3333, 1.0, 0.1296], ["N", 0.1667, 0.1667, 0.1296], ["N", 0.3333, 0.5, 0.1296], ["N", 0.5, 0.8333, 0.1296], ["N", 0.5, 0.3333, 0.1296], ["N", 0.6667, 0.6667, 0.1296], ["N", 0.8333, 1.0, 0.1296], ["N", 0.6667, 0.1667, 0.1296], ["N", 0.8333, 0.5, 0.1296], ["N", 0.0, 0.8333, 0.1296], ["N", 1.0, 0.3333, 0.1296], ["Ga", 0.1667, 0.6667, 0.1731], ["Ga", 0.3333, 1.0, 0.1731], ["Ga", 0.1667, 0.1667, 0.1731], ["Ga", 0.3333, 0.5, 0.1731], ["Ga", 0.5, 0.8333, 0.1731], ["Ga", 0.5, 0.3333, 0.1731], ["Ga", 0.6667, 0.6667, 0.1731], ["Ga", 0.8333, 1.0, 0.1731], ["Ga", 0.6667, 0.1667, 0.1731], ["Ga", 0.8333, 0.5, 0.1731], ["Ga", 0.0, 0.8333, 0.1731], ["Ga", 1.0, 0.3333, 0.1731], ["N", 0.0, 0.5, 0.1873], ["N", 0.1667, 0.8333, 0.1873], ["N", 0.0, 0.0, 0.1873], ["N", 0.1667, 0.3333, 0.1873], ["N", 0.3333, 0.6667, 0.1873], ["N", 0.3333, 0.1667, 0.1873], ["N", 0.5, 0.5, 0.1873], ["N", 0.6667, 0.8333, 0.1873], ["N", 0.5, 0.0, 0.1873], ["N", 0.6667, 0.3333, 0.1873], ["N", 0.8333, 0.6667, 0.1873], ["N", 0.8333, 0.1667, 0.1873], ["Ga", 0.0, 0.5, 0.2308], ["Ga", 0.1667, 0.8333, 0.2308], ["Ga", 0.0, 0.0, 0.2308], ["Ga", 0.1667, 0.3333, 0.2308], ["Ga", 0.3333, 0.6667, 0.2308], ["Ga", 0.3333, 0.1667, 0.2308], ["Ga", 0.5, 0.5, 0.2308], ["Ga", 0.6667, 0.8333, 0.2308], ["Ga", 0.5, 0.0, 0.2308], ["Ga", 0.6667, 0.3333, 0.2308], ["Ga", 0.8333, 0.6667, 0.2308], ["Ga", 0.8333, 0.1667, 0.2308], ["N", 0.1667, 0.6667, 0.245], ["N", 0.3333, 1.0, 0.245], ["N", 0.1667, 0.1667, 0.245], ["N", 0.3333, 0.5, 0.245], ["N", 0.5, 0.8333, 0.245], ["N", 0.5, 0.3333, 0.245], ["N", 0.6667, 0.6667, 0.245], ["N", 0.8333, 1.0, 0.245], ["N", 0.6667, 0.1667, 0.245], ["N", 0.8333, 0.5, 0.245], ["N", 0.0, 0.8333, 0.245], ["N", 1.0, 0.3333, 0.245], ["H", 0.3333, 1.0, 0.2676], ["H", 0.1667, 0.1667, 0.2676], ["H", 0.3333, 0.5, 0.2676], ["H", 0.5, 0.8333, 0.2676], ["H", 0.6667, 0.6667, 0.2676], ["H", 0.6667, 0.1667, 0.2676], ["H", 0.8333, 0.5, 0.2676], ["H", 0.0, 0.8333, 0.2676], ["H", 1.0, 0.3333, 0.2676], ["O", 0.9822, 0.7896, 0.7221], ["O", 0.3252, 0.9681, 0.7164], ["O", 0.6461, 0.1512, 0.7154], ["O", 0.8607, 0.1608, 0.6633], ["O", 0.1555, 0.846, 0.9595], ["O", 0.3032, 0.1971, 0.789], ["Y", 0.3333, 0.5195, 0.6911], ["Sc", 0.155, 0.1705, 0.9364], ["O", 0.9035, 0.3893, 0.7186], ["Y", 0.1346, 0.9462, 0.689], ["O", 0.8968, 0.1122, 0.729], ["O", 0.9706, 0.6747, 0.9085], ["Sc", 0.9852, 0.8256, 0.9369], ["O", 0.9534, 0.9924, 0.7815], ["O", 0.8496, 0.8602, 0.9073], ["O", 0.1828, 0.3663, 0.725], ["O", 0.5154, 0.1734, 0.9051], ["Sc", 0.8451, 0.5078, 0.9351], ["O", 0.7998, 0.6809, 0.7876], ["Y", 0.7268, 0.0624, 0.8188], ["Y", 0.1929, 0.8449, 0.8205], ["O", 0.4586, 0.2519, 0.7329], ["O", 0.4877, 0.5565, 0.7269], ["Sc", 0.4981, 0.3523, 0.9363], ["Y", 0.1533, 0.6724, 0.8943], ["Sc", 0.9404, 0.9461, 0.7402], ["O", 0.3445, 0.6899, 0.9588], ["Y", 0.6962, 0.6302, 0.6995], ["O", 0.3652, 0.6891, 0.662], ["O", 0.8183, 0.1592, 0.959], ["Sc", 0.3027, 0.0784, 0.7524], ["O", 0.5044, 0.0087, 0.9584], ["O", 0.3329, 0.1775, 0.959], ["O", 0.3336, 0.5178, 0.844], ["O", 0.9868, 0.4991, 0.958], ["O", 0.1399, 0.0833, 0.7258], ["O", 0.3994, 0.0154, 0.7827], ["O", 0.506, 0.8433, 0.7365], ["O", 0.9407, 0.3169, 0.8347], ["Y", 0.9935, 0.6036, 0.6958], ["Y", 0.9615, 0.2919, 0.8839], ["Sc", 0.8438, 0.8489, 0.8138], ["O", 0.9446, 0.4874, 0.7808], ["O", 0.4841, 0.6734, 0.9068], ["O", 0.9934, 0.1442, 0.9084], ["Y", 0.326, 0.0017, 0.9331], ["O", 0.1475, 0.0006, 0.9114], ["Sc", 0.6744, 0.176, 0.9345], ["O", 0.2094, 0.6662, 0.7159], ["O", 0.1515, 0.3487, 0.7871], ["O", 0.9899, 0.0019, 0.96], ["O", 0.1911, 0.3538, 0.6618], ["O", 0.1238, 0.815, 0.7733], ["Sc", 0.5806, 0.7225, 0.7557], ["Y", 0.4866, 0.7193, 0.8243], ["O", 0.4834, 0.3378, 0.8471], ["Y", 0.6255, 0.5165, 0.8159], ["Sc", 0.457, 0.1692, 0.8158], ["O", 0.3275, 0.3314, 0.9109], ["Sc", 0.334, 0.3639, 0.8668], ["O", 0.1327, 0.6625, 0.8476], ["Y", 0.1528, 0.5036, 0.8213], ["O", 0.6652, 0.0153, 0.9093], ["O", 0.8803, 0.0253, 0.8388], ["O", 0.5198, 0.5343, 0.6661], ["O", 0.9568, 0.4557, 0.6615], ["Sc", 0.6931, 0.0291, 0.7402], ["O", 0.1635, 0.3237, 0.9608], ["Y", 0.3056, 0.7995, 0.7564], ["O", 0.6439, 0.305, 0.6659], ["Y", 0.9939, 0.3268, 0.7535], ["O", 0.6741, 0.7033, 0.8434], ["O", 0.664, 0.8493, 0.9584], ["O", 0.554, 0.9126, 0.8457], ["Y", 0.3432, 0.3827, 0.7579], ["O", 0.779, 0.5332, 0.7293], ["O", 0.007, 0.0067, 0.6643], ["Sc", 0.5041, 0.8345, 0.9326], ["O", 0.8535, 0.6635, 0.6659], ["O", 0.8049, 0.3367, 0.9033], ["O", 0.8331, 0.6618, 0.9593], ["O", 0.6454, 0.477, 0.9054], ["O", 0.7647, 0.1817, 0.7738], ["Y", 0.6686, 0.6776, 0.8927], ["O", 0.6273, 0.3393, 0.7928], ["Sc", 0.8245, 0.0047, 0.935], ["Y", 0.3042, 0.5047, 0.9338], ["O", 0.3528, 0.0183, 0.8461], ["O", 0.0371, 0.9062, 0.8325], ["O", 0.3176, 0.1349, 0.6657], ["O", 0.6405, 0.1928, 0.8419], ["O", 0.7397, 0.8183, 0.7276], ["Sc", 0.4767, 0.1532, 0.6909], ["O", 0.4861, 0.5623, 0.7872], ["O", 0.1526, 0.2135, 0.856], ["O", 0.6608, 0.3367, 0.9584], ["O", 0.1709, 0.7948, 0.6645], ["O", 0.6615, 0.8674, 0.7912], ["Sc", 0.9311, 0.6595, 0.7622], ["O", 0.3023, 0.7001, 0.7981], ["O", 0.1458, 0.4743, 0.8974], ["O", 0.7773, 0.4854, 0.844], ["O", 0.3601, 0.862, 0.9027], ["Sc", 0.4981, 0.0127, 0.8731], ["Y", 0.0486, 0.1906, 0.6908], ["Sc", 0.3487, 0.8254, 0.6876], ["O", 0.482, 0.4927, 0.9593], ["Sc", 0.7992, 0.2785, 0.6829], ["O", 0.4872, 0.9989, 0.665], ["Y", 0.6841, 0.3231, 0.7473], ["Sc", 0.8103, 0.3747, 0.8155], ["Y", 0.1026, 0.1531, 0.8102], ["Y", 0.0158, 0.9991, 0.8749], ["Sc", 0.6534, 0.3441, 0.8752]]}, "definitions": "The barrier for holes is the channel's valence edge less the insulator's, and that for electrons is the insulator's conduction edge less the channel's. By our own rule, the glass's valence edge passes over one filled level for every 20 anions, which in oxides usually puts it 0.2 to 0.7 eV under the highest, and with nitrogen can put it further. Its conduction edge passes over up to as many empty levels that are spread over fewer than ten atoms.", "run_times": ["r²SCAN and HSE06 on the channel's crystal (4 atoms): 11 s on 16 vCPUs (Intel Xeon).", "melt, quench and vibrations of the glass with PET-MAD, 6 runs (100 atoms): 1,968 to 2,043 s each on 4 vCPUs (AMD EPYC).", "r²SCAN relaxation of the glass in the DFT code, 6 runs (100 atoms): 74 to 296 s each on 16 vCPUs (AMD EPYC).", "levels of the glass in the DFT code, once with HSE06 and twice with dielectric-dependent PBE0, 6 runs (100 atoms): 212 to 437 s each on 16 vCPUs (AMD EPYC, Intel Xeon).", "melt and quench of the insulator on the channel with PET-MAD, 10 runs (282 atoms): 798 to 1,576 s each on 16 vCPUs (AMD EPYC, Intel Xeon).", "r²SCAN relaxation of the stack in the DFT code, 10 runs (372 atoms): 363 to 992 s each on 16 vCPUs (AMD EPYC, Intel Xeon)."]}